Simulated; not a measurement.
{"formula": "La2Pd3PtSn2", "space_group": "P3m1", "property": "optical response and colour of a metal", "method": {"name": "r²SCAN", "program": "dft", "known_error": "In our tests on 21 metals, its reflectance near 633 nm missed the measured one by 4 percentage points in the median, but by 19 to 28 in copper, TiN and AuAl₂, and in an earlier test by 38 in VN."}, "notes": ["The spectrum is that of independent particles, without local fields or spin–orbit coupling. The free electrons' damping isn't calculated, but taken as 0.1 eV. The transitions between bands are smeared by 0.1 eV, and their lifetimes, which would smooth peaks and dips, are left out.", "A reflectance is a flat surface's at normal incidence, and the colour is that of its mirror reflection in daylight. They and ε are means over polarisations. The film is free-standing and has that mean ε, and the sunlight is AM1.5G. The sphere is far smaller than the wavelength, and a value for a range is a mean over photon energy. The dip is the lowest clear local minimum from 390 to 750 nm, and its place is only rough.", "r²SCAN misplaces the f levels of La, so the transitions from or to them are unreliable.", "The lowest plasmon is taken as the first energy at which ε₁ rises through zero with an ε₂ under 2, or under 5 if that zero is sharp. The strongest peak of energy loss can lie far higher. Over 8 eV ε₁ often grazes zero, so the plasmon can be many eV wide, and another zero could have counted. Its energy hasn't been tested against measurement."], "values": {"unscreened_plasma_energy_of_free_electrons_eV": 4.79, "least_unscreened_plasma_energy_over_polarisations_eV": 3.63, "polarisation_of_plasmon_and_onset": "across c", "lowest_plasmon_eV": 11.75, "interband_onset_eV": null, "reflectance_percent": {"450 nm": 38, "550 nm": 33, "633 nm": 38, "650 nm": 41}, "permittivity_at_633_nm": {"ε1": -0.54, "ε2": 8.3}, "dip_in_reflectance": {"wavelength_nm": 540, "reflectance_percent": 33}, "interband_ε2": {"0.5 eV": 50, "0.75 eV": 23, "1 eV": 15, "1.25 eV": 9.7, "1.5 eV": 7.7, "2 eV": 7.6, "3 eV": 11, "5 eV": 8.5}, "plasmonic_quality_−ε1/ε2_at_633_nm": 0.06, "colour_CIELAB": {"L*": 65, "a*": 5, "b*": -4, "C*": 7}, "sunlight_absorbed_by_an_opaque_piece_percent": 44, "daylight_through_a_10_nm_film_percent": 47, "width_of_hyperbolic_range_eV": 0.0, "absorption_of_a_small_sphere_in_water_um2_per_um3": {"400 to 700 nm": 20, "700 to 1350 nm": 9.7}, "mean_interband_ε2_from_800_to_2500_nm": 18}, "structure": {"cell": {"a": 4.635, "c": 9.545}, "sites": [["La", "1a", 0, 0, 0], ["La", "1b", "1/3", "2/3", 0.4961], ["Pd", "1a", 0, 0, 0.3268], ["Pd", "1a", 0, 0, 0.6749], ["Pd", "1b", "1/3", "2/3", 0.8169], ["Pt", "1b", "1/3", "2/3", 0.1735], ["Sn", "1c", "2/3", "1/3", 0.2464], ["Sn", "1c", "2/3", "1/3", 0.746]], "relaxed_in": "r²SCAN", "starting_structure": "a calculated one from the Open Quantum Materials Database"}, "ground_state": {"method": "r²SCAN", "program": "dft", "energy_above_hull_meV_per_atom": 38, "magnetic_order": "none"}, "notes_on_the_results": {"notes": ["The free electrons' plasma energy is 4.79 eV (5.3 across c and 3.6 along c). The plasmon is given for light polarised across c, where the crystal conducts best. That polarisation's ε₁ first rises through zero at 1.96 eV, but with an ε₂ of 5.5 that is too damped to count as a plasmon. The lowest zero that is sharp, or has little loss, is the plasmon at 11.75 eV.", "Up to 8 eV, the mean ε₂ of the transitions between bands has a local peak of 11 at 3.0 eV. For light polarised across c, the ε₂ of the transitions between bands is already over 1 at 0.3 eV, the lowest energy that is looked at, so no onset is given. A clear window, in which it stays under 1 just above the plasmon, is looked for only where the plasmon lies under 5 eV.", "At 633 nm, by axis, ε is −0.08 + 5.5i across c and −1.4 + 14i along c. Depending on the polarisation, it reflects 33% across c and 50% along c, a contrast of 17 points.", "Between 0.5 and 5 eV, a small sphere of it in water absorbs with its most prominent peak at 1.82 eV, where its cross-section for each volume is 28 μm² per μm³ and ε is −2.9 + 5.4i for the polarisation that absorbs most. By 5 eV that cross-section has risen further, to 54. The sphere's plasmon needs ε₁ near −3.5 and a small ε₂.", "From 6.09 eV to 7.14 eV, ε₁ is negative for one polarisation and positive for another, and that is the widest of several such stretches. But to count as hyperbolic it has to be larger in size than ε₂ in both, and no such range is 0.05 eV wide. Within that stretch it comes nearest at 6.52 eV, where ε is −2.7 + 5.1i across c and 0.53 + 5.8i along c."]}, "run_times": {"this_property": ["r²SCAN single point with independent-particle optics (8 atoms, 450 k-points, 157 bands, k·p interpolation between the k-points): 2.6 min on 4 vCPUs (AMD EPYC)."]}}